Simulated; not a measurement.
{"formula": "Rb2CaBrCl3", "space_group": "Immm", "property": "relaxed structure and formation energy", "method": {"name": "r²SCAN+rVV10", "program": "dft"}, "notes": ["A learned potential took the relaxation's first steps, and DFT finished it. No distortion of lower symmetry was looked for, except any that an order of spins or orbitals brings, so the crystal may be unstable against one.", "The hull is built from a list of measured and predicted phases of these elements, in the same method. Most of those were relaxed by a learned potential and then loosely by DFT, which in a few left the potential's cell as it was.", "A label such as Cl1 counts that element's sites, in the structure's order.", "The formation energy is relative to bcc Rb, fcc Ca, solid Br₂ and Cl₂ molecules.", "Our list of phases has no other structure of this formula, so none was compared.", "The gap of a halide in r²SCAN+rVV10 is typically 25 to 35% too narrow, by our tests."], "structure": {"cell": {"a": 5.303, "b": 5.56, "c": 16.416}, "sites": [["Rb", "4i", 0, 0, 0.3573], ["Ca", "2a", 0, 0, 0], ["Br", "2d", 0.5, 0, 0.5], ["Cl", "2b", 0, 0.5, 0.5], ["Cl", "4i", 0, 0, 0.1642]], "relaxed_in": "r²SCAN+rVV10", "before_relaxation": {"source": "a calculated one from the Alexandria database", "space_group": "Immm", "cell": {"a": 5.418, "b": 5.696, "c": 16.665}, "sites": [["Rb", "4i", 0, 0, 0.3558], ["Ca", "2a", 0, 0, 0], ["Br", "2d", 0.5, 0, 0.5], ["Cl", "2b", 0, 0.5, 0.5], ["Cl", "4i", 0, 0, 0.163]]}}, "values": {"formation_energy_eV_per_atom": -2.398, "energy_above_hull_meV_per_atom": 59, "cohesive_energy_eV_per_atom": 3.73, "band_gap_eV": 5.27, "gap_is_direct": false, "least_direct_gap_eV": 5.42, "density_g_per_cm3": 2.73, "volume_Å3_per_atom": 34.57, "magnetic_order": "none", "dimensions_of_bonding": 3, "is_polar": false, "nearest_neighbours_Å": {"Ca–Cl": 2.65, "Ca–Br": 2.78, "Rb–Cl": 3.17}, "neighbours": {"Rb": "7 Cl (1 at 3.17, 2 at 3.64 and 4 at 3.86 Å) and 2 Br at 3.54 Å", "Ca": "4 Cl (2 at 2.65 and 2 at 2.70 Å) and 2 Br at 2.78 Å [CaCl₄Br₂ octahedron]", "Br": "2 Ca at 2.78 Å (180° apart) and 4 Rb at 3.54 Å", "Cl1": "2 Ca at 2.65 Å (180° apart) and 4 Rb at 3.64 Å", "Cl2": "1 Ca at 2.70 Å and 5 Rb (1 at 3.17 and 4 at 3.86 Å)"}, "lowest_mixture_of_other_formulas": [{"formula": "RbCaCl3", "space_group": "Pnma", "share_of_atoms": 0.714, "formation_energy_eV_per_atom": -2.646, "structure_is_from": "Alexandria"}, {"formula": "RbBr", "space_group": "Pm-3m", "share_of_atoms": 0.286, "formation_energy_eV_per_atom": -1.985, "structure_is_from": "the Materials Project"}], "energy_above_that_mixture_meV_per_atom": 59}, "notes_on_the_results": {"notes": ["Through its 2 Br and 4 Cl, Ca shares corners with 4 Ca (Ca–Cl/Br–Ca 180°). That count leaves out Rb.", "The RbBr in the mixture lies 3 meV per atom below its usual form, which is in space group Fm-3m (COD 9009737).", "No moments survive from a start with parallel spins.", "The band gap is indirect, from the zone-boundary point k = (0.5, 0.5, 0) to Γ. The least direct gap lies at Γ. Here k is in the reciprocal axes of the conventional cell."], "on_the_method": {"known_error": "On compounds with a large volume per atom in our tests, it missed measured formation enthalpies by 0.06 eV per atom and volumes by 1.7% on average. Its competing phases and elements may have used any of our builds. Put on one zero, their energies agreed within 0.13 meV per atom in nine of ten, but about one magnetic run in fifty ended in another state."}}, "run_times": {"relaxation_and_ground_state": ["The learned potential PET-MAD, first guess at the structure, which DFT may not use (7 atoms): 11 s on 4 vCPUs (Intel Xeon).", "r²SCAN+rVV10 single point, 2 runs (7 atoms): 9 s (36 k-points, spin-polarised) and 10 s (147 k-points) on 4 vCPUs (Intel Xeon).", "r²SCAN+rVV10 relaxation (7 atoms, 36 k-points, 6 steps): 12 s on 4 vCPUs (Intel Xeon).", "r²SCAN+rVV10 single point with band energies, 3 runs (7 atoms, 36 k-points): from 7 s (bands at 15 k-points) to 15 s (bands at 63 k-points) on 4 vCPUs (Intel Xeon), summing to 31 s.", "Together these used 4.9 vCPU-minutes."]}}